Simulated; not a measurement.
{"formula": "C7H7NO2", "space_group": "P2_1", "property": "spin–orbit splittings at the band edges", "method": {"name": "r²SCAN with spin–orbit coupling", "program": "dft", "known_error": "In our tests on 11 semiconductors with no atom heavier than tellurium, r²SCAN's split-off energies were typically 5% under the measured ones (in Carrier and Wei, arXiv:cond-mat/0403409), while its gaps are usually too narrow, and its spin splittings have had only one test against measurement (Sakano et al., arXiv:1205.3005)."}, "notes": ["The bands, and so the gap, were made self-consistent with spin–orbit coupling, with no atom moved.", "Coordinates of k are in the reciprocal axes of the conventional cell.", "The remaining notes are on the crystal's structure and ground state.", "In a crystal of molecules, the gap in r²SCAN+rVV10 was typically 35 to 45% narrower than by G₀W₀ in our tests."], "structure": {"cell": {"a": 3.672, "b": 13.637, "c": 5.926, "beta": 92.68}, "sites": [["C", "2a", 0.0011, 0, 0.4578], ["C", "2a", 0.0875, 0.6778, 0.4679], ["C", "2a", 0.1286, 0.581, 0.3989], ["C", "2a", 0.2803, 0.5649, 0.1913], ["C", "2a", 0.3351, 0.7388, 0.1447], ["C", "2a", 0.3843, 0.6442, 0.0638], ["C", "2a", 0.4452, 0.8268, 0.0157], ["H", "2a", 0.0333, 0.1936, 0.3722], ["H", "2a", 0.0636, 0.8576, 0.45], ["H", "2a", 0.2086, 0.8714, 0.9648], ["H", "2a", 0.3158, 0.491, 0.1304], ["H", "2a", 0.4148, 0.3064, 0.1355], ["H", "2a", 0.3783, 0.3737, 0.8774], ["H", "2a", 0.5079, 0.632, 0.9039], ["O", "2a", 0.048, 0.4124, 0.4538], ["O", "2a", 0.1434, 0.0145, 0.2787], ["N", "2a", 0.1864, 0.7543, 0.3456]], "relaxed_in": "r²SCAN+rVV10", "starting_structure": "a measured one from the Crystallography Open Database"}, "values": {"r²SCAN_gap_without_the_coupling_eV": 3.78, "r²SCAN_gap_with_the_coupling_eV": 3.78, "valence_top_at": "near k = (0.28, 0, −0.08)", "conduction_bottom_at": "near k = (0.07, 0.01, 0.47)", "valence_spin_splitting_meV": 2, "conduction_spin_splitting_meV": 0}, "ground_state": {"method": "r²SCAN+rVV10", "program": "dft", "energy_above_hull_meV_per_atom": 169, "magnetic_order": "none"}, "notes_on_the_results": {"notes": ["Without the coupling, neither edge is a threefold level that lies clear of the other bands, so no split-off energy is given.", "Spins at the valence edge: the band's two branches lie 2.5 meV apart. The edge is a valley away from the k-points at which time reversal makes them meet, so it has no linear coefficient.", "Spins at the conduction edge: the band's two branches lie within 1 meV of each other. The edge lies 0.123 Å⁻¹ from the zone-boundary point k = (0, 0, 0.5), where time reversal makes them meet, and 2.6 meV lower than the band there. That is more than the splitting, so the edge has been moved by something else, and no linear coefficient describes it.", "The remaining notes are on the crystal's structure and ground state.", "Its volume ends 8% smaller than in the measured structure from which it began. The calculation leaves out thermal and zero-point expansion."]}, "run_times": {"this_property": ["r²SCAN single point (34 atoms, 30 k-points): 17 s on 4 vCPUs (AMD EPYC).", "r²SCAN single point (34 atoms, 128 k-points): 13 s on 16 vCPUs (AMD EPYC).", "r²SCAN single point with band energies, 3 runs (34 atoms, 30 k-points): from 5 s (bands at 20 k-points) to 12 s (bands at 78 k-points) on 16 vCPUs (AMD EPYC), summing to 26 s.", "r²SCAN+SOC single point with band energies (34 atoms, 30 k-points, with a search for the band edges over many further k-points): 62 s on 16 vCPUs (AMD EPYC).", "Together these used 28 vCPU-minutes."]}}